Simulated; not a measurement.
{"formula": "CaCuScTe2S", "space_group": "Cmcm", "property": "spin–orbit splittings at the band edges", "method": {"name": "r²SCAN with spin–orbit coupling", "program": "dft", "known_error": "In our tests on 11 semiconductors with no atom heavier than tellurium, r²SCAN's split-off energies were typically 5% under the measured ones (in Carrier and Wei, arXiv:cond-mat/0403409), while its gaps are usually too narrow, and its spin splittings have had only one test against measurement (Sakano et al., arXiv:1205.3005)."}, "notes": ["The bands, and so the gap, were made self-consistent with spin–orbit coupling, with no atom moved.", "The crystal has an inversion, which with time reversal keeps every level twofold, so no band's spins are split.", "Coordinates of k are in the reciprocal axes of the conventional cell.", "The remaining notes are on the crystal's structure and ground state.", "r²SCAN puts Cu's and Ag's filled d levels too high, so such a compound's gap is typically 0.6 to 1.1 eV too narrow, and can close.", "With spin–orbit coupling a gap in r²SCAN is usually too narrow, so it needn't be nearer the real one than the gap without."], "caution": "Some of these results are doubtful; see the notes after them.", "values": {"r²SCAN_gap_without_the_coupling_eV": 0.5, "r²SCAN_gap_with_the_coupling_eV": 0.39, "valence_top_at": "Γ", "conduction_bottom_at": "zone-boundary point k = (0, 1, 0)", "valence_spin_splitting_meV": 0, "valence_spin_splitting_coefficient_α_eV_Å": 0, "conduction_spin_splitting_meV": 0, "conduction_spin_splitting_coefficient_α_eV_Å": 0}, "structure": {"cell": {"a": 4.045, "b": 13.871, "c": 10.107}, "sites": [["Ca", "4c", 0, 0.2793, 0.25], ["Cu", "4c", 0, 0.5159, 0.25], ["Sc", "4a", 0, 0, 0], ["Te", "8f", 0, 0.3557, 0.5614], ["S", "4c", 0, 0.9307, 0.25]], "relaxed_in": "r²SCAN", "starting_structure": "a calculated one from the Open Quantum Materials Database"}, "ground_state": {"method": "r²SCAN", "program": "dft", "energy_above_hull_meV_per_atom": 70, "magnetic_order": "none"}, "notes_on_the_results": {"notes": ["Without the coupling, the valence edge at Γ has three levels within 223 meV. With it, the second pair of levels there lies 126 meV lower than the first, and the third 361 meV lower. The closest fit to one threefold level has a split-off energy of 249 meV. That doesn't count as a value, since without the coupling another level lies only 83 meV beyond them, and may be among those pairs.", "Without the coupling, the conduction edge isn't a threefold level that lies clear of the other bands, so it gets no split-off energy."]}, "run_times": {"this_property": ["r²SCAN+SOC single point with band energies (12 atoms, 81 k-points, with a search for the band edges over many further k-points): 21 s on 16 vCPUs (AMD EPYC)."]}}